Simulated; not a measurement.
{"fragment": "Zn(C2H5)2", "formula": "ZnC4H10", "covered_by": "Br*, 6 in the cell, or 5.3 a nm²", "face": "Mo(110)", "about": "Part of a network of reactions for the thermal atomic layer deposition of Mo on itself. The slab was cut from the crystal at rev-vdW-DF2's lattice (a = 3.149 Å), and is 6.7 Å thick, with its lowest 50% of atoms held. In rev-vdW-DF2's tests of this slab with Cl, CO and an adatom, a finer k-mesh than the energies' moved an energy of adsorption by up to 0.03 eV (1.5%), a wider cell (where the site was the same) by 0.02 eV (0.8%), and more held layers by 0.02 eV (0.9%), where the percentages are of those energies' mean size. ", "method": "Plane-wave PAW DFT in our DFT code. rev-vdW-DF2 made the structures and vibrations, from starts that learned potentials proposed, and r²SCAN+rVV10, optB88-vdW and RPBE are single points on those structures. optB88-vdW is close kin to rev-vdW-DF2, so their agreement shows little. RPBE has no dispersion, so it binds large fragments too weakly, to the slab and to each other. A star marks what is adsorbed. Energies are electronic, with no zero-point energy unless they say so. PET-MAD ran with D3 dispersion. The slab is Mo64, with its lowest 32 atoms held, in a cell of 1.12 nm² by 25 Å, with a dipole correction. Its k-mesh is 2×2 shifted for structures and 3×3 for energies, which are extrapolated from a Gaussian smearing of 0.2 eV. Each energy had a search for lower electronic states. rev-vdW-DF2's also tested for a magnet, and the other methods have spin only where it found one. In a bond or a structure the slab's atoms are marked (s) and the layer's (l), and z is from the slab's highest atom under the layer alone. Atoms count as bonded within 1.22 times the sum of their covalent radii plus 0.1 Å, and hollows of different stacking aren't told apart. Wavenumbers are with the slab held still, so by the reduced mass the stretch of a bond to one of its atoms is too low, by up to about half where that atom is much the lighter. The layer is held still too, so the stretch of a heavy atom's bond to one of its light atoms can be several times too low. The layer's copies are spectators, and whatever the equation names is added to them. Every structure has that same count, which stay whole on the slab but are arranged anew, and its energy is taken against the layer alone, as its own search arranged it, which needn't be the lowest way. What is added can squeeze the spectators into the rest of a small cell, which can cost more than on a wide face at this coverage. Only a metal atom that is added, bare or in a complex, may bond to spectators, and not if one of its ligands is their like. Any other bond to one counts as another species, and so as another step. Whether such a layer would form, or last at a process's temperature, isn't tested here.", "the_layer_alone_in_rev-vdW-DF2": {"copies_by_their_bonds": {"Br to 3 Mo": 6}}, "known_errors": ["Against 9 binding energies of H, O and small molecules on Ru, Rh and Ir, derived from measurements, the mean absolute error was 0.33 eV (29% of the mean size) in rev-vdW-DF2, 0.49 (43%) in r²SCAN+rVV10, 0.33 (29%) in optB88-vdW and 0.29 (25%) in RPBE. In rev-vdW-DF2, all of them were too strong. RPBE's error is mostly that of NH₃ and two alkanes, which it binds too weakly or not at all. In rev-vdW-DF2, 7 differences between them of over 0.2 eV (0.61 on average) were 25% off, and 100% had the right sign. So rev-vdW-DF2 missed our pass mark (0.2 eV and 25%, with differences under 50% off and 85% right in sign). Trends between faces are barely tested. No measured case had a halogen, a precursor or a large ligand, or was on Mo or a compound.", "In all 26 whole reactions that were checked against tabulated enthalpies (of metal halides, carbonyls and RuO₄), all four methods put the way from the gaseous precursor to the film too far uphill, by a mean 1.6 to 1.9 eV a molecule (47% to 57% of the mean size). Their spread doesn't show this error, and how it's shared among the steps is unknown.", "That check is of clean faces. Among spectators only two values were checked, water's binding among O on Ru and CO's barrier to burning among O on Rh (with 0.44 of a layer, against the measured 0.5), and the mean absolute error was 0.18 eV (20% of the mean size) in rev-vdW-DF2, 0.33 (37%) in r²SCAN+rVV10, 0.18 (21%) in optB88-vdW and 0.27 (30%) in RPBE. These are too few for a pass.", "A lower arrangement may exist. A fragment that is no step's reactant has seldom had such a start.", "Of 161 random states and tops on covered faces, a search twice as long from another seed found one lower by over 0.1 eV for 29 (18%), by 1.12 eV at most, and only a higher one for 25. It found one for 1 of the 2 that had none.", "In 14 random cases with no spin in the narrower cells, VASP's r²SCAN+rVV10 gave the saddles' heights over their two ends within 0.008 eV of this program's on average (1.0% of their mean size), and 0.04 eV at worst."], "search": "The learned potential PET-MAD relaxed 56 starts, and then 32 changes to the lowest. The starts brought the free molecule down onto the layer or into a hole in it, or took its poses from the clean face, so a lower form may lie behind a barrier. Some were set aside, as it broke up (2 starts). Another learned potential relaxed the lowest again. DFT relaxed 6 of the proposed structures.", "reaction": "Zn(C2H5)2(g) → Zn(C2H5)2*", "its_energy_eV": {"covered": {"rev-vdW-DF2": -1.15, "r²SCAN+rVV10": -1.48, "optB88-vdW": -1.2, "RPBE": 0.57, "range": "2.05 eV, 186% of their mean size (0.33 eV without RPBE)", "signs": "differ, but only by RPBE's"}, "clean": {"rev-vdW-DF2": -1.69, "r²SCAN+rVV10": -2.01, "optB88-vdW": -1.71, "RPBE": -0.44}}, "rise_from_the_clean_face_eV": {"rev-vdW-DF2": 0.53, "r²SCAN+rVV10": 0.54, "optB88-vdW": 0.5, "RPBE": 1.01, "range": "0.51 eV, 79% of their mean size (0.04 eV without RPBE)", "signs": "agree"}, "entrance": "PET-MAD pressed the molecule through the layer onto the slab and lifted it off in several ways, and DFT relaxed only the highest point of the lowest one or two, with the height of its centre held and springs that keep its bonds from stretching far, which can raise it. A point whose layer then moved by over 0.8 Å is passed over, so the easiest way in may be lower. It lay 4.0 Å from the slab, and at -0.19 eV against the free molecule in rev-vdW-DF2. So no clear barrier over the gas was seen, but the potential may hide one further in.", "in_rev-vdW-DF2": {"bonded": "Zn to 4 Mo", "bonded_on_the_clean_face": "Zn to 4 Mo; C to 1 Mo; H to 1 Mo", "bonds_to_the_slab_Å": {"Zn1–Mo(s)": [2.64, 2.65, 3.01, 3.15]}, "own_bonds_Å": {"Zn1–C2": 2.03, "C2–C5": 1.53, "Zn1–C9": 2.01, "C9–C12": 1.53}, "bader_charge_e": -0.26, "bader_charges_e": {"Zn1": 0.43, "C2": -0.35, "C5": 0.03, "C9": -0.28, "C12": 0.04}, "work_function_eV": {"the_layer_alone": 4.43, "with_it": 4.23}, "wavenumbers_cm-1": "53 69 89 92 109 118 123 144 166 190 228 235 253 422 456 502 589 879 899 924 931 969 974 1125 1131 1192 1204 1344 1351 1356 1379 1434 1437 1443 1443 2767 2906 2908 2911 2940 2944 2967 2970 2992 3001", "to_the_nearest_spectators_Å": ["H3–Br(l) 2.82", "H10–Br(l) 2.87", "H10–Br(l) 3.16"], "structure_Å": "Zn1 0.00 0.00 2.08; C2 -0.66 -1.82 2.71; H3 -1.07 -2.62 2.05; H4 -1.53 -1.50 3.31; C5 0.45 -2.42 3.58; H6 1.27 -2.81 2.97; H7 0.06 -3.25 4.19; H8 0.88 -1.68 4.28; C9 0.53 1.68 3.03; H10 1.08 2.42 2.42; H11 -0.45 2.14 3.23; C12 1.30 1.40 4.33; H13 1.48 2.34 4.89; H14 2.28 0.94 4.14; H15 0.74 0.73 5.00; Mo(s) 1.88 -1.36 -0.05; Mo(s) 0.90 1.24 -0.07; Mo(s) -0.77 -1.47 0.02; Mo(s) -1.79 1.14 -0.06; Br(l) -3.82 -3.24 2.08; Br(l) 3.87 3.00 2.08; Br(l) 0.16 5.42 2.06"}, "doubts": ["Some of these results are doubtful; see the notes after them."], "notes_on_the_results": {"doubts": ["In rev-vdW-DF2 1 of 5 starts of Zn(C2H5)2* on the clean face didn't stay as they were. The lowest of those became Zn(C2H5)* + C2H5*, 0.85 eV below the given state, which may be short-lived.", "On PET-MAD 19 of 112 starts of Zn(C2H5)2* on the clean face broke up, so it may split as it lands. Its state is only the lowest that stayed whole."]}, "run_times": ["a search for a fragment's layers with the learned potential PET-MAD (78 atoms): 1,186 s on 16 vCPUs (AMD EPYC).", "anneals by molecular dynamics, and relaxations with a learned potential, and not DFT (70 atoms): 137 s on one shared H100.", "relaxations with a learned potential, and not DFT, 2 runs (70 to 85 atoms): 1 to 2 s each on one shared H100.", "rev-vdW-DF2 relaxation of a slab in our DFT code, 11 runs (70 to 85 atoms): 35 to 710 s each on 16 vCPUs (AMD EPYC, Intel Xeon).", "rev-vdW-DF2 single point on a slab in our DFT code, with a search for lower electronic states, 8 runs (70 to 85 atoms): 18 to 619 s each on 16 vCPUs (AMD EPYC, Intel Xeon).", "a search for a fragment's poses with the learned potential PET-MAD (79 atoms): 769 s on 16 vCPUs (AMD EPYC).", "a search for a fragment's poses among spectators with the learned potential PET-MAD (85 atoms): 578 s on 16 vCPUs (AMD EPYC).", "r²SCAN+rVV10 single point on a slab in our DFT code, with a search for lower electronic states, 4 runs (70 to 85 atoms): 139 to 291 s each on 16 vCPUs (AMD EPYC, Intel Xeon).", "optB88-vdW single point on a slab in our DFT code, with a search for lower electronic states, 4 runs (70 to 85 atoms): 57 to 144 s each on 16 vCPUs (AMD EPYC, Intel Xeon).", "RPBE single point on a slab in our DFT code, with a search for lower electronic states, 4 runs (70 to 85 atoms): 41 to 91 s each on 16 vCPUs (AMD EPYC, Intel Xeon).", "rev-vdW-DF2 force constants of an adsorbate by finite differences in our DFT code, 3 runs (85 atoms): 432 to 984 s each on 16 vCPUs (AMD EPYC, Intel Xeon).", "rev-vdW-DF2 relaxation with a molecule's height held in our DFT code, with the learned potential PET-MAD choosing the steps, 2 runs (85 atoms): 80 to 548 s each on 16 vCPUs (AMD EPYC, Intel Xeon)."]}